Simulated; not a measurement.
{"formula": "V2Mo6Al", "space_group": "C2/m", "property": "orbital make-up of the electronic states", "method": {"name": "r²SCAN, with Löwdin's projections of the states", "program": "our DFT code", "known_error": "In our tests on 61 crystals, our DFT code and VASP agreed within 0.05 eV on a centre and 1 point on a share nine times in ten, but another choice of orbitals often changes a share by 10 to 60% of itself, and typically moves a centre by 0.1 eV, or by 0.3 for an early metal's d and 0.7 for a metal's p."}, "notes": ["Our DFT code projects the states on free atoms' orbitals, made orthogonal by Löwdin's method, and our own script averages over energy, so counts and shares are approximate.", "A shell's centre is the mean energy of the middle 80% of its filled states, over all its element's atoms, and its marks are the means around their 10% and 90% points. Its count includes its share of the bonds, so a formally empty shell has one too.", "Energies are from the Fermi level, and states are counted down to −17 eV. A shell may have gaps between its marks, so its centre is a mean and needn't be a level. Weight in a distant band can pull a mark far out, and the centre too.", "Densities of states are of both spins, and are converged to about 5%, except beside narrow peaks and in dips. Those at the Fermi level are averaged over about 0.1 eV, so beside a steep edge they take in its tail.", "The rest of the states lies in shells that aren't named, such as most elements' outer s, or in no orbital, as between the atoms. Most metals' empty p shells aren't projected on, so their neighbours' counts and shares take in part of that weight."], "structure": {"cell": {"a": 12.958, "b": 4.369, "c": 5.114, "beta": 111.21}, "sites": [["V", "4i", 0.1121, 0, 0.5755], ["Mo", "4i", 0.2225, 0, 0.1163], ["Mo", "4i", 0.3355, 0, 0.672], ["Mo", "4i", 0.4445, 0, 0.2313], ["Al", "2a", 0, 0, 0]], "relaxed_in": "r²SCAN", "starting_structure": "a calculated one from the Alexandria database"}, "values": {"filled_shells": {"V 3d": {"electrons_per_atom": 3.8, "centre_eV": -1.62, "lower_mark_eV": -3.7, "upper_mark_eV": -0.3}, "Mo 4d": {"electrons_per_atom": 5.3, "centre_eV": -2.53, "lower_mark_eV": -4.3, "upper_mark_eV": -0.7}, "Al 3p": {"electrons_per_atom": 2.3, "centre_eV": -3.05, "lower_mark_eV": -5.0, "upper_mark_eV": -0.7}}, "states_at_the_fermi_level_per_eV_per_atom": 0.75, "mean_states_per_eV_per_atom_in_ranges_from_the_fermi_level": {"−1.5 to 0 eV": 1.01, "−0.3 to 0 eV": 0.84, "0 to 0.3 eV": 0.75, "0 to 1.5 eV": 0.64}, "shares_at_the_fermi_level_percent": {"Mo 4d": 50, "V 3d": 34, "Al 3p": 5, "the rest": 12}, "states_at_the_fermi_level_per_eV_per_atom_of_its_element": {"V 3d": 1.15, "Mo 4d": 0.56, "Al 3p": 0.31}}, "ground_state": {"method": "r²SCAN", "program": "our DFT code", "energy_above_hull_meV_per_atom": 92, "magnetic_order": "none"}, "notes_on_the_results": {"notes": ["Within 1.5 eV of the Fermi level the density of states, per eV and atom and averaged over about 0.1 eV, is highest (1.23) at −1.35 eV. Within 1.5 eV of the Fermi level it is lowest (0.42) at +0.60 eV."]}, "run_times": {"this_property": ["Our DFT code, r²SCAN single point with density of states (9 atoms, 648 k-points, 3,584-point k-mesh for the density of states): 73 s on 16 vCPUs (Intel Xeon)."]}}